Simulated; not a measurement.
{"formula": "CoFeO(BO3)", "space_group": "Pnma", "property": "relaxed structure and formation energy", "method": {"name": "r²SCAN+U (U = 2.3 eV on Co and 2.5 eV on Fe)", "program": "dft", "known_error": "On oxides and halides with a U in our tests, it missed measured formation enthalpies by 0.03 eV per atom and volumes by 1% on average. Its competing phases and elements may have used any of our builds. Put on one zero, their energies agreed within 0.13 meV per atom in nine of ten, but about one magnetic run in fifty ended in another state."}, "notes": ["A learned potential took the relaxation's first steps, and DFT finished it. No distortion of lower symmetry was looked for, except any that an order of spins or orbitals brings, so the crystal may be unstable against one.", "The hull is built from a list of measured and predicted phases of these elements, in the same method. Most of those were relaxed by a learned potential and then loosely by DFT, which in a few left the potential's cell as it was.", "The energies of the metals with a U, and of O₂, F₂ and Cl₂, each have a shift that is fitted to measured formation enthalpies.", "A label such as O1 counts that element's sites, in the structure's order.", "The formation energy is relative to Co's fitted energy, Fe's fitted energy, α-rhombohedral B and O₂'s fitted energy.", "Our list of phases has no other structure of this formula, so none was compared.", "In our tests on oxides, the gap in r²SCAN with a U missed measured ones by 0.5 eV on average, and was about as often too wide as too narrow.", "r²SCAN+U can choose the wrong magnetic order, or give one to a crystal that really has none."], "caution": "Some of these results are doubtful; see the notes after them.", "values": {"formation_energy_eV_per_atom": -1.936, "energy_above_hull_meV_per_atom": 25, "band_gap_eV": 1.44, "gap_is_direct": false, "least_direct_gap_eV": 1.51, "density_g_per_cm3": 4.61, "volume_Å3_per_atom": 9.75, "magnetic_order": "ferrimagnetic", "kind_of_order_is_decided_in_this_method": true, "net_moment_μB_per_formula_unit": 2.0, "dimensions_of_bonding": 3, "is_polar": false, "nearest_neighbours_Å": {"B–O": 1.34, "Fe–O": 2.0, "Co–O": 2.02}, "neighbours": {"Co": "6 O at 2.02 to 2.19 Å [CoO₆ octahedron, angles 79 to 101°]", "Fe": "6 O at 2.00 to 2.13 Å [FeO₆ octahedron, angles 82 to 102°]", "B": "3 O (1 at 1.34, 1 at 1.39 and 1 at 1.40 Å)", "O1": "3 Fe (2 at 2.00 and 1 at 2.01 Å) and 1 Co at 2.06 Å", "O2": "1 B at 1.34 Å and 2 Co at 2.02 Å", "O3": "1 B at 1.40 Å, 2 Fe at 2.13 Å and 1 Co at 2.18 Å", "O4": "1 B at 1.39 Å, 1 Fe at 2.03 Å and 2 Co at 2.19 Å"}, "shortest_distances_of_other_pairs_Å": {"Fe–Fe": 2.98, "Co–Co": 3.11, "Co–Fe": 3.24}, "lowest_mixture_of_other_formulas": [{"formula": "Co4B6O13", "space_group": "I-43m", "share_of_atoms": 0.548, "formation_energy_eV_per_atom": -2.239, "structure_is_from": "the Materials Project"}, {"formula": "CoFe2O4", "space_group": "Imma", "share_of_atoms": 0.333, "formation_energy_eV_per_atom": -1.6, "structure_is_from": "the Materials Project"}, {"formula": "Fe2O3", "space_group": "R-3c", "share_of_atoms": 0.119, "formation_energy_eV_per_atom": -1.703, "structure_is_from": "the Materials Project"}], "energy_above_that_mixture_meV_per_atom": 25}, "structure": {"cell": {"a": 9.334, "b": 3.114, "c": 9.394}, "sites": [["Co", "4c", 0.1015, 0.25, 0.1855], ["Fe", "4c", 0.1174, 0.25, 0.5679], ["B", "4c", 0.1682, 0.25, 0.8708], ["O", "4c", 0.0077, 0.25, 0.3837], ["O", "4c", 0.0243, 0.25, 0.8703], ["O", "4c", 0.2426, 0.25, 1.0001], ["O", "4c", 0.2447, 0.25, 0.7436]], "relaxed_in": "r²SCAN+U (U = 2.3 eV on Co and 2.5 eV on Fe)", "before_relaxation": {"source": "a calculated one from the Alexandria database", "space_group": "Pnma", "cell": {"a": 9.4, "b": 3.145, "c": 9.509}, "sites": [["Co", "4c", 0.1015, 0.25, 0.186], ["Fe", "4c", 0.1191, 0.25, 0.567], ["B", "4c", 0.1673, 0.25, 0.8704], ["O", "4c", 0.0065, 0.25, 0.385], ["O", "4c", 0.0234, 0.25, 0.8701], ["O", "4c", 0.2417, 0.25, 0.9994], ["O", "4c", 0.2439, 0.25, 0.744]]}}, "notes_on_the_results": {"notes": ["Through its 6 O, Co shares edges with 2 Co and 2 Fe, and corners with 3 Fe and 5 B. Through its 6 O, Fe shares edges with 2 Co and 4 Fe, and corners with 3 Co and 3 B. Through its 3 O, B shares corners with 5 Co and 3 Fe.", "The relaxed crystal is itself among the listed phases, one from the Materials Project, and the Materials Project or the COD lists a sample in its space group.", "In rougher runs, whose k-points may differ, another magnetic order lies only 1.4 meV per Co or Fe atom above the one that is given, and has a gap in r²SCAN+U that is about 0.4 eV wider.", "Occupations of the d shells' natural orbitals, out of 1 for each spin, with U = 2.3 eV on Co and 2.5 eV on Fe: Co, majority 1.00 × 3, 0.99 × 2 and minority 1.00 × 2, 0.11 × 2, 0.04; Fe, majority 1.00 × 3, 0.99 × 2 and minority 0.28, 0.26, 0.08, 0.07 × 2.", "The electrons with a U may settle in several states, and this is the lowest that a search found in this cell.", "The band gap runs from the top of the valence bands at a point near k = (0, 0.43, 0) in the majority spin to the bottom of the conduction bands at Γ in the other. The least direct gap within one spin lies at Γ. Here k is in the reciprocal axes of the conventional cell."]}, "run_times": {"relaxation_and_ground_state": ["The learned potential PET-OMat, first guess at the structure, which DFT may not use (28 atoms): 12 s on 4 vCPUs (Intel Xeon).", "r²SCAN+U single point, 51 runs (28 atoms): from 13 s (32 k-points, light settings) to 43 s (32 k-points, spin-polarised, light settings) on 4 vCPUs (AMD EPYC), summing to 29 min.", "r²SCAN+U single point, 11 runs (spin-polarised): from 14 s (56 atoms, 16 k-points, light settings) to 55 s (56 atoms, 72 k-points) on 16 vCPUs (AMD EPYC), summing to 4.0 min.", "r²SCAN+U search for the lowest filling of the orbitals, 2 runs (28 atoms, 12 k-points, spin-polarised, light settings): 37 s to 2.5 min each on 4 vCPUs (AMD EPYC).", "r²SCAN+U relaxation, 5 runs: from 8 s (28 atoms, 90 k-points, 2 steps) to 41 s (56 atoms, 16 k-points, spin-polarised, 6 steps) on 16 vCPUs (AMD EPYC), summing to 1.7 min.", "r²SCAN+U single point with band energies, 2 runs (28 atoms, 144 k-points, spin-polarised): 18 s (bands at 14 k-points) and 30 s (bands at 67 k-points) on 16 vCPUs (AMD EPYC).", "Together these used 3.9 vCPU-hours."]}}